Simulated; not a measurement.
{"formula": "Na2CaRuCl8", "space_group": "P2/m", "property": "effective masses", "method": {"name": "r²SCAN+rVV10 without spin–orbit coupling or phonons, as the bare bands' conductivity masses, averaged over each edge's carriers at 300 K", "program": "The DFT code and BoltzTraP2 26.3.1"}, "notes": ["A carrier's mass is the harmonic mean over directions.", "The distance to the next band is the least at one k-point, among the states within 0.1 eV of the edge.", "The moments are held in their order, which a real crystal may have lost at 300 K. Another order, even of nearly the same energy, can halve or double a heavy mass.", "Values are capped at 50 mₑ. A heavier mass is only rough, and the interpolation's noise can make it far too light.", "The remaining notes are on the crystal's structure and ground state.", "Without a U, the gap in r²SCAN+rVV10 of a compound with moments on an open d shell can be several times too narrow.", "r²SCAN+rVV10 can choose the wrong magnetic order, or give one to a crystal that really has none."], "caution": "Some of these results are doubtful; see the notes after them.", "values": {"electron_mass_mₑ": 13, "electron_masses_by_direction_mₑ": {"along a": 4.9, "along b": "over 50", "normal to the ab plane": "over 50"}, "electron_density_of_states_mass_mₑ": 9.6, "effective_density_of_conduction_states_at_300_K_per_cm3": 7.5e+20, "distance_to_the_next_conduction_band_of_its_spin_eV": 0.0, "hole_mass_mₑ": 43, "hole_masses_by_direction_mₑ": {"along a": 16, "along c": "over 50", "along b": "over 50"}, "hole_density_of_states_mass_mₑ": 17, "effective_density_of_valence_states_at_300_K_per_cm3": 1.7e+21, "distance_to_the_next_valence_band_of_its_spin_eV": 0.41}, "structure": {"cell": {"a": 6.002, "b": 7.898, "c": 6.285, "beta": 90.84}, "sites": [["Na", "2i", 0, 0.2496, 0], ["Ca", "1g", 0.5, 0, 0.5], ["Ru", "1h", 0.5, 0.5, 0.5], ["Cl", "2m", 0.2367, 0, 0.1666], ["Cl", "2n", 0.2849, 0.5, 0.1929], ["Cl", "4o", 0.2715, 0.2878, 0.6443]], "relaxed_in": "r²SCAN+rVV10", "starting_structure": "a calculated one from the Alexandria database"}, "ground_state": {"method": "r²SCAN+rVV10", "program": "dft", "energy_above_hull_meV_per_atom": 64, "magnetic_order": "antiferromagnetic"}, "notes_on_the_results": {"notes": ["Electrons: 4.94 mₑ along a, 76 along b and 110 normal to the ab plane, with a harmonic mean of 13.4. Their density-of-states mass, with all bands and valleys, is 9.63 mₑ. At the edge's own wavevector, the next band of its spin lies 0.18 eV higher. Among the states within 0.1 eV of the edge, that vertical distance falls to zero.", "Holes: 16.2 mₑ along a, 240 along c and 260 along b, with a harmonic mean of 43.0. Their density-of-states mass, with all bands and valleys, is 16.6 mₑ. At the edge's own wavevector, the next band of its spin lies 0.49 eV lower. Among the states within 0.1 eV of the edge, that vertical distance falls to about 0.41 eV.", "HSE06 puts a band edge in another valley, so the masses may differ from these.", "The gap of these bands, 0.67 eV, is well under HSE06's, 2.03, so their edges may be other states than the real ones, or have other shapes.", "The magnetic cell is twice as large as the crystal's primitive cell. That folds the bands, so the next band can be the same one, brought from another wavevector.", "The remaining notes are on the crystal's structure and ground state.", "The ground state leaves out spin–orbit coupling, which is strong on Ru, and can change or remove the moments, and with them the order and any gap."], "on_the_method": {"known_error": "We have no test on magnets or on bands as narrow as its electrons' and holes', whose masses depend strongly on the functional, and whose real carriers often hop as small polarons."}}, "run_times": {"this_property": ["r²SCAN+rVV10 single point with band energies, 6 runs (24 atoms, 72 k-points, spin-polarised): from 34 s (bands at 1 k-point) to 2.5 min (bands at 320 k-points) on 16 vCPUs (Intel Xeon), summing to 8.5 min.", "BoltzTraP2, band interpolation and Boltzmann transport (24 atoms, 12 bands, 292 irreducible k-points): 5 s on 4 vCPUs (AMD EPYC).", "Together these used 2.3 vCPU-hours."]}}